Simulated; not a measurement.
{"molecule": "GeMe3(OiPr)", "what": "The cross section and rate for the ionisation of isopropoxytrimethylgermane by electrons, with its polarisability, in the gas", "formula": "C6H16GeO", "ligands": {"Me": "methyl", "OiPr": "isopropoxo"}, "about": "Each species is calculated as one molecule in vacuum, in its lowest form found. Molecules are chosen to fill series, and some have never been made.", "series": ["The ions of MMe3(OiPr), in the gas", "The ions of Ge(OiPr)X3, in the gas", "The ions of GeMe3X, in the gas"], "method": {"structure": "The lowest form found of the neutral, a singlet, from starts that the learned potential OrbMol-v2 proposed. It was relaxed in ωB97X-D3(BJ), in PySCF.", "cross_section": "The binary-encounter-Bethe (BEB) model of Kim and Rudd (Phys. Rev. A 50, 3954), a formula with no fitted constant, on the binding and kinetic energies of Hartree–Fock orbitals from PySCF 2.15.1. Those are in def2-TZVP. The level with the largest share (86%) of the orbital that ωB97X-D3(BJ)'s ion lacks is moved to ωB97M-V's vertical ionisation energy, as is any that lies above that, and the others keep Hartree–Fock's energies, which are often too deep. The rates depend strongly on those levels, so they're rougher than the peak. It's the total over all the ions that a collision gives, but leaves out excitation followed by autoionisation. Orbitals of like energies are listed together. Atoms beyond Ne have that basis uncontracted, and SBKJC core potentials, after Huo and Kim (Chem. Phys. Lett. 319, 576). Ionisation from those cores is left out.", "on_G₀W₀'s_levels": "The same sum, on ωB97X-D3(BJ)'s orbitals in that basis, with their binding energies from PySCF's G₀W₀ (density-fitted, by analytic continuation), and with no level moved. Each estimates a band of the photoelectron spectrum, without spin–orbit coupling, though beyond about 20 eV a real band often breaks up into satellites. Levels that DFT puts deeper than 40 eV only keep DFT's energies, and are marked so. A level's make-up is Löwdin's, in the free atoms' orbitals.", "dipole_and_polarisability": "ωB97M-V without its VV10 term, in PySCF, with all electrons in x2c-TZVPPall and diffuse functions. The polarisability is the electronic part alone, from the dipole in small static fields."}, "checks_against_measurements": ["On 13 measured peak cross sections of main-group molecules (etchants, CO2 and halides of Si, Ga, Ge and Sn), BEB on Hartree–Fock's levels is off by a mean of 1.54 Å² (20.6%), and it misses the limits that were set beforehand (20% in values, 50% in their differences, and 85% of those with the right sign). Its mean signed error is -9.8%, and its largest is 3.71 Å². Its differences between related molecules are 38% off, and 10 of the 11 that are clearly not zero have the right sign. On those 13, BEB on G₀W₀'s levels is off by 22.7%, and misses the limits too. On 7 more (alcohols, oxides of nitrogen and C2H2), which are too few to judge, the two are off by 12.5% and 20.6%, or 16.1% and 19.5% with a rough value for SiMe4.", "The rates, and the cross sections away from the peak, aren't checked.", "On 240 measured photoelectron bands up to 20 eV, of 50 small closed-shell molecules with no metal (matched in order), G₀W₀ is off by a mean of 0.24 eV (1.6%) and at most 1.0 eV, which passes the limit of 3% that was set beforehand. On 58 measured first bands of closed shells, many with heavy atoms, G₀W₀ is off by a mean of 0.15 eV (1.3%) and at most 0.5 eV, which passes the limit of 3% that was set beforehand. Radicals' aren't checked.", "On 16 measured polarisabilities (of hydrides, halides, three metallocenes and OsO4), ωB97M-V is off by a mean of 0.31 Å³ (3.6%), which passes the limit of 6% that was set beforehand, as do its trends. It had no case like this one, so this counts as unchecked."], "vertical_ionisation_energy_eV": {"ωB97M-V": 9.13, "PBE0-D3(BJ)": 8.84, "r²SCAN-D4": 8.64, "B2GP-PLYP-D3(BJ)": 9.23}, "Hartree–Fock_orbitals_[binding_eV,kinetic_eV,electrons]": [[10.7, 43.5, 2, "moved to the ionisation energy"], [11.2, 32.7, 2], [11.9, 39.3, 4], [13.6, 34.2, 4], [14.0, 39.8, 2], [14.5, 26.9, 4], [14.8, 26.2, 4], [15.3, 24.9, 6], [16.1, 32.7, 4], [16.6, 25.4, 2], [18.8, 30.8, 2], [21.2, 38.5, 2], [25.1, 33.6, 6], [26.2, 29.8, 2], [27.9, 39.3, 2], [35.6, 66.7, 2], [305.3, 435.9, 12], [558.3, 794.4, 2]], "BEB_cross_section_Å²": {"10 eV": 0.116, "12 eV": 0.485, "15 eV": 1.92, "20 eV": 6.67, "30 eV": 13.8, "50 eV": 19.9, "70 eV": 21.2, "100 eV": 20.8, "200 eV": 16.5, "500 eV": 9.66, "1000 eV": 5.85}, "its_peak": {"eV": 76, "Å²": 21.3}, "BEB_rate_coefficient_for_Maxwellian_electrons_m³_per_s": {"kT = 2 eV": {"value": 3.6e-16, "with_the_methods'_highest_and_lowest_ionisation_energies": [3.5e-16, 4.2e-16]}, "kT = 3 eV": {"value": 3.2e-15, "with_the_methods'_highest_and_lowest_ionisation_energies": [3.2e-15, 3.5e-15]}, "kT = 5 eV": {"value": 2.3e-14, "with_the_methods'_highest_and_lowest_ionisation_energies": [2.3e-14, 2.4e-14]}, "kT = 10 eV": {"value": 1.3e-13, "with_the_methods'_highest_and_lowest_ionisation_energies": [1.3e-13, 1.4e-13]}}, "on_G₀W₀'s_levels": {"G₀W₀_levels_[binding_eV,kinetic_eV,electrons,make-up]": [[9.5, 53.4, 2, "57% O 2p, 33% C 2p"], [10.4, 46.1, 2, "43% O 2p, 32% C 2p"], [11.0, 32.9, 4, "59% C 2p"], [12.7, 34.2, 4, "51% C 2p, 32% H 1s"], [13.0, 40.5, 2, "45% C 2p, 29% O 2p"], [13.7, 27.4, 4, "59% C 2p, 38% H 1s"], [14.0, 26.9, 4, "60% C 2p, 38% H 1s"], [14.4, 25.4, 6, "59% C 2p, 35% H 1s"], [14.8, 31.7, 4, "55% C 2p"], [15.4, 25.2, 2, "63% C 2p, 21% H 1s"], [17.2, 30.2, 2, "42% C 2p, 23% O 2p"], [19.1, 39.5, 2, "28% H 1s, 27% C 2s"], [22.2, 34.5, 6, "50% C 2s, 36% H 1s"], [23.0, 30.7, 2, "48% C 2s, 32% H 1s"], [24.3, 39.9, 2, "51% C 2s, 22% H 1s"], [30.0, 65.9, 2, "60% O 2s"], [279.4, 435.5, 12, "99% C 1s", "DFT's"], [521.9, 793.8, 2, "100% O 1s", "DFT's"]], "BEB_cross_section_Å²": {"10 eV": 0.0522, "12 eV": 0.647, "15 eV": 2.76, "20 eV": 8.32, "30 eV": 16.2, "50 eV": 22.6, "70 eV": 23.8, "100 eV": 23.1, "200 eV": 18.2, "500 eV": 10.6, "1000 eV": 6.38}, "its_peak": {"eV": 72, "Å²": 23.8}, "BEB_rate_coefficient_for_Maxwellian_electrons_m³_per_s": {"kT = 2 eV": 4.4e-16, "kT = 3 eV": 4.1e-15, "kT = 5 eV": 2.9e-14, "kT = 10 eV": 1.6e-13}, "agreement": "Its first level, at 9.50 eV, is 4% above ωB97M-V's vertical ionisation energy. Its peak is 12% above that on Hartree–Fock's levels, and its rate at kT = 3 eV is 27% above theirs."}, "in_ωB97M-V": {"dipole_moment_D": 1.48, "mean_polarisability_Å³": 16.4}, "atoms_in_ωB97X-D3(BJ)_Å": "Ge 0.000 0.000 0.000; C -0.174 -0.072 1.929; H 0.780 -0.356 2.398; H -0.478 0.911 2.318; H -0.938 -0.810 2.213; C 1.274 1.355 -0.582; H 1.006 2.335 -0.161; H 2.292 1.097 -0.250; H 1.284 1.439 -1.680; C 0.438 -1.735 -0.774; H 1.437 -2.061 -0.447; H 0.437 -1.685 -1.873; H -0.297 -2.490 -0.457; C -2.347 2.004 -2.277; C -1.855 0.594 -1.968; C -2.850 -0.478 -2.403; O -1.629 0.482 -0.568; H -1.599 2.748 -1.962; H -3.280 2.203 -1.726; H -2.540 2.133 -3.354; H -0.909 0.431 -2.526; H -3.799 -0.349 -1.858; H -3.055 -0.418 -3.485; H -2.459 -1.482 -2.176", "run_times": ["ωB97X-D3(BJ) relaxations of a neutral species, with its vibrations, and its single points in four functionals and with spin–orbit coupling, and its ions at that structure, its Hartree–Fock orbitals and its dipole in small fields, in PySCF (24 atoms): 809 s on 8 vCPUs (AMD EPYC).", "ωB97X-D3(BJ) single points of a neutral and its cation, with the neutral's Hartree–Fock orbitals and G0W0 levels, in PySCF (24 atoms): 221 s on 8 vCPUs (AMD EPYC)."]}